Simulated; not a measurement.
{"material": "Pnma NiGe(001) on Fm-3m ScAs(100)", "family": "joints between two conductors", "design": {"substrate": "ScAs", "film": "NiGe", "fit": 1}, "method": "One abrupt interface between two stoichiometric slabs in vacuum, at 0 K, with the film strained to the substrate. Indices are on the axes of each space group's standard setting. Each crystal was relaxed beforehand in r²SCAN+rVV10 in VASP. The learned potential PET-MAD ranked its faces and endings, and with D3 chose the arrangement, and but for magnetic metals and some other magnets set the film's thinning and inner displacements and each slab's far face, which DFT holds as they are. r²SCAN+rVV10 in our DFT code (PAW, 480 eV, dipole correction) relaxed up to 6 Å on each side of the interface, and the same atoms of each slab alone, for up to three pairs of endings. The values are those of the pair with the highest work of separation less the cost of its two cuts, which is the potential's less what the bare slabs gain in DFT.", "check_against_measurements": {"summary": "The works were compared with published values for 30 pairs. The 6 pairs of solid elements, whose values rest on estimated surface energies, were 0.27 J/m² off (root mean square), but the 24 of a metal on a carbide, nitride or boride, mostly measured as liquid drops and then raised by 28% (the median by which the solid metals' calculated surface energies exceed their liquids' measured surface tensions), were 1.3 J/m² too high on average, and their differences hardly beat predicting none (1.15 against 1.26 J/m²). The work functions of 41 faces, nearly all of elements, were 0.31 eV off, and 0.11 eV too low on average. Works between other compounds, and the distance, are unchecked. About a fifth of the library was added after this comparison: most of its magnets, ordered alloys and semimetals, every crystal of over 24 atoms, and those with Pr, Nd or a noble gas.", "properties": {"work of separation": {"bar": "missed, with an error in a change of 1.18 J/m², against a bar of 0.45 and 1.44 for predicting no change", "least_change_taken_as_resolved": "1.45 J/m²"}, "contact potential": {"bar": "missed, with an error in a change of 0.41 eV, against a bar of 0.30 and 0.82 for predicting no change", "least_change_taken_as_resolved": "0.45 eV"}}}, "warnings": ["Nothing tests how far the two crystals would react in time, or whether this interface could be grown. Other faces, endings or oxygen contents can give very different values."], "caution": "Some of these results are doubtful; see the notes after them.", "substrate": {"formula": "ScAs", "space_group": "Fm-3m", "lattice_lengths_A": [5.47, 5.47, 5.47], "face": "(100)", "cells_in_the_ending": 1, "outer_planes_before_relaxing": "ScAs, ScAs at 2.7 Å", "on_the_relaxed_bare_face": "each element's outermost atom lies at a depth of 0.0 Å for As and 0.2 Å for Sc", "bare_work_function_eV": 4.34}, "film": {"formula": "NiGe", "space_group": "Pnma", "lattice_lengths_A": [5.315, 3.426, 5.777], "face": "(001)", "cells_in_the_ending": 1, "outer_planes_before_relaxing": "Ge, Ni at 0.6 Å, Ni at 1.3 Å, Ge at 1.9 Å", "on_the_relaxed_bare_face": "each element's outermost atom lies at a depth of 0.0 Å for Ge and 0.8 Å for Ni", "note": "The lattice lengths are the unstrained crystal's, and the bare levels the strained film's.", "bare_work_function_eV": 4.59}, "fit": "5 cells of NiGe(001) on 6 of ScAs(100), with [120] along [01-3], in 89.8 Å² and 140 atoms; the film is strained by +1.0% and −2.4% in the plane and +1.1% along its normal", "values": {"work_of_separation_J_per_m2": 1.3, "shortest_distance_across_A": 2.47, "contact_potential_eV": 0.25}, "standard_errors": {}, "definitions": {"work_of_separation_J_per_m2": "The energy to part the interface into two relaxed slabs, with the film still strained.", "shortest_distance_across_A": "The shortest distance between an atom of the substrate and one of the film.", "contact_potential_eV": "The film's work function less the substrate's, on the bare faces that join."}, "search": ["the learned potential PET-MAD, with D3's dispersion, relaxed 32 placings, and has a work of separation of 1.46 J/m² for this one", "ScAs ends, before relaxing and in one cell of its face, in ScAs, ScAs at 2.7 Å", "NiGe ends, before relaxing and in one cell of its face, in Ge, Ni at 0.6 Å, Ni at 1.3 Å, Ge at 1.9 Å"], "other_endings": [], "bonding": "shortest distance across 2.47 Å (Ge–As, the film's atom first); contacts within 1.17 times their covalent radii and 0.7 Å of both atoms' shortest: Ge–As 4.5 per nm² at 2.47–2.53 Å, Ni–As 4.5 per nm² at 2.60–2.69 Å, Ge–Sc 7.8 per nm² at 2.65–3.08 Å, Ni–Sc 6.7 per nm² at 2.86–3.23 Å", "structure": {"cell_A": [[3.868, 7.736, 0.0], [-7.736, 7.736, 0.0], [0.0, 0.0, 38.4]], "symbols": "Sc As Sc As Sc As Sc As Sc As Sc As Sc As Sc As Sc As Sc As Sc As Sc As Sc As Sc As Sc As Sc As Sc As Sc As Sc As Sc As Sc As Sc As Sc As Sc As Sc As Sc As Sc As Sc As Sc As Sc As Ge Ni Ni Ge Ge Ni Ni Ge Ge Ni Ni Ge Ge Ni Ni Ge Ge Ni Ni Ge Ge Ni Ni Ge Ge Ni Ni Ge Ge Ni Ni Ge Ge Ni Ni Ge Ge Ni Ni Ge Ge Ni Ni Ge Ge Ni Ni Ge Ge Ni Ni Ge Ge Ni Ni Ge Ge Ni Ni Ge Ge Ni Ni Ge Ge Ni Ni Ge Ge Ni Ni Ge Ge Ni Ni Ge Ge Ni Ni Ge", "substrate_atoms": 60, "positions_from_the_learned_potential_A": [[-3.87, 3.87, 7.67], [-1.93, 5.8, 7.49], [-1.93, 5.8, 10.29], [-0.0, 11.61, 10.31], [-3.87, 3.87, 13.03], [-1.93, 5.8, 13.03], [-1.93, 5.78, 15.77], [-0.02, 11.61, 15.74], [-3.82, 3.89, 18.41], [-1.96, 5.75, 18.67], [-3.87, 7.74, 7.67], [-1.93, 9.67, 7.49], [-1.93, 9.67, 10.29], [-3.87, 7.74, 10.31], [-3.87, 7.74, 13.03], [-1.93, 9.67, 13.03], [-1.93, 9.68, 15.72], [-3.84, 7.74, 15.74], [-3.86, 7.7, 18.38], [-1.93, 9.8, 18.49], [-3.87, 11.61, 7.67], [-5.8, 5.8, 7.49], [-5.8, 5.8, 10.29], [-3.87, 11.61, 10.31], [-3.87, 11.6, 13.03], [-5.8, 5.8, 13.03], [-5.8, 5.84, 15.69], [-3.87, 11.62, 15.79], [-3.91, 11.58, 18.5], [-1.92, 13.49, 18.35], [-0.0, 0.0, 7.67], [-5.8, 9.67, 7.49], [-5.8, 9.67, 10.29], [3.87, 7.74, 10.31], [0.0, 0.0, 13.03], [-5.8, 9.67, 13.03], [-5.77, 9.66, 15.8], [-0.01, 0.02, 15.78], [-7.69, 7.73, 18.48], [-5.76, 9.66, 18.68], [-0.0, 3.87, 7.67], [1.94, 5.8, 7.49], [1.93, 5.8, 10.29], [-0.0, 3.87, 10.31], [-0.0, 3.87, 13.03], [1.93, 5.8, 13.03], [1.94, 5.81, 15.73], [0.02, 3.85, 15.71], [-0.06, 3.87, 18.3], [1.8, 5.85, 18.51], [-0.0, 7.74, 7.67], [-1.93, 1.94, 7.49], [-1.93, 1.94, 10.29], [-0.0, 7.74, 10.31], [-0.0, 7.74, 13.03], [-1.93, 1.93, 13.03], [1.88, 9.65, 15.69], [-0.03, 7.71, 15.8], [-0.07, 7.77, 18.56], [1.95, 9.58, 18.36], [-0.58, 1.21, 30.91], [2.39, 6.87, 30.34], [1.26, 9.14, 29.8], [-1.75, 3.54, 29.24], [1.98, 7.69, 28.13], [-1.03, 2.11, 27.53], [-2.18, 4.42, 26.92], [0.83, 9.99, 26.26], [-0.6, 1.22, 25.25], [2.4, 6.8, 24.6], [1.26, 9.1, 24.0], [-1.78, 3.61, 23.36], [1.96, 7.6, 22.25], [-1.02, 2.0, 21.98], [-2.06, 4.5, 20.93], [0.99, 9.99, 20.61], [-2.9, 5.86, 30.91], [0.07, 11.51, 30.34], [-4.93, 6.04, 29.8], [-4.07, 8.19, 29.24], [-4.21, 4.6, 28.13], [-3.36, 6.75, 27.53], [-4.5, 9.06, 26.92], [-5.36, 6.89, 26.26], [-2.91, 5.86, 25.26], [0.08, 11.44, 24.56], [-4.91, 5.98, 23.99], [-4.08, 8.14, 23.33], [-4.21, 4.6, 22.17], [-3.38, 6.73, 21.66], [-4.68, 8.96, 20.88], [-5.48, 6.7, 20.62], [-5.22, 10.5, 30.91], [-6.12, 8.41, 30.34], [0.48, 2.95, 29.8], [1.35, 5.09, 29.24], [-6.53, 9.24, 28.13], [-5.68, 11.39, 27.53], [0.91, 5.96, 26.92], [0.06, 3.8, 26.26], [-5.21, 10.52, 25.27], [-6.06, 8.37, 24.62], [0.49, 2.96, 24.04], [1.37, 5.11, 23.35], [-6.43, 9.33, 22.38], [-5.39, 11.5, 21.76], [0.78, 5.86, 21.0], [0.2, 3.59, 20.93], [0.19, 7.4, 30.91], [-0.7, 5.32, 30.34], [-1.84, 7.59, 29.8], [-0.97, 9.73, 29.24], [-1.11, 6.14, 28.13], [-0.26, 8.3, 27.53], [-1.41, 10.6, 26.92], [-2.27, 8.44, 26.26], [0.18, 7.43, 25.27], [-0.66, 5.28, 24.6], [-1.82, 7.57, 23.99], [-0.94, 9.72, 23.3], [-1.14, 6.15, 22.3], [-0.22, 8.26, 21.64], [-1.31, 10.58, 20.94], [-2.29, 8.48, 20.61], [-2.13, 12.04, 30.91], [-3.02, 9.96, 30.34], [-4.16, 12.23, 29.8], [-3.3, 14.37, 29.24], [-3.44, 10.78, 28.13], [-2.58, 12.94, 27.53], [-3.73, 15.25, 26.92], [-4.59, 13.08, 26.26], [-2.14, 12.03, 25.26], [-2.97, 9.86, 24.54], [-4.12, 12.16, 24.0], [-3.28, 14.33, 23.48], [-3.34, 10.58, 22.25], [-2.72, 12.78, 21.84], [-7.47, 7.58, 21.31], [-4.63, 13.41, 20.62]], "relaxed_positions_A": [[-3.87, 3.87, 7.67], [-1.93, 5.8, 7.49], [-1.93, 5.8, 10.29], [-0.0, 11.61, 10.31], [-3.87, 3.87, 13.03], [-1.93, 5.8, 13.03], [-1.94, 5.8, 15.77], [-0.02, 11.61, 15.73], [-3.83, 3.89, 18.38], [-1.97, 5.74, 18.66], [-3.87, 7.74, 7.67], [-1.93, 9.67, 7.49], [-1.93, 9.67, 10.29], [-3.87, 7.74, 10.31], [-3.87, 7.74, 13.03], [-1.93, 9.67, 13.03], [-1.94, 9.66, 15.73], [-3.85, 7.74, 15.74], [-3.86, 7.7, 18.41], [-1.93, 9.8, 18.51], [-3.87, 11.61, 7.67], [-5.8, 5.8, 7.49], [-5.8, 5.8, 10.29], [-3.87, 11.61, 10.31], [-3.87, 11.6, 13.03], [-5.8, 5.8, 13.03], [-5.81, 5.83, 15.7], [-3.88, 11.61, 15.78], [-3.92, 11.59, 18.49], [-1.93, 13.5, 18.38], [-0.0, 0.0, 7.67], [-5.8, 9.67, 7.49], [-5.8, 9.67, 10.29], [3.87, 7.74, 10.31], [0.0, 0.0, 13.03], [-5.8, 9.67, 13.03], [-5.79, 9.67, 15.78], [-0.01, 0.01, 15.78], [-7.71, 7.74, 18.49], [-5.77, 9.67, 18.68], [-0.0, 3.87, 7.67], [1.94, 5.8, 7.49], [1.93, 5.8, 10.29], [-0.0, 3.87, 10.31], [0.0, 3.87, 13.03], [1.93, 5.8, 13.03], [1.93, 5.81, 15.74], [0.0, 3.85, 15.7], [-0.07, 3.87, 18.3], [1.79, 5.84, 18.51], [-0.0, 7.74, 7.67], [-1.93, 1.94, 7.49], [-1.93, 1.94, 10.29], [-0.0, 7.74, 10.31], [0.0, 7.74, 13.03], [-1.93, 1.93, 13.03], [1.9, 9.66, 15.69], [-0.03, 7.72, 15.8], [-0.07, 7.76, 18.58], [1.93, 9.6, 18.37], [-0.56, 1.21, 30.96], [2.41, 6.86, 30.39], [1.27, 9.13, 29.84], [-1.73, 3.54, 29.29], [2.0, 7.69, 28.18], [-1.02, 2.11, 27.58], [-2.17, 4.41, 26.96], [0.85, 9.98, 26.31], [-0.59, 1.22, 25.29], [2.41, 6.78, 24.66], [1.27, 9.09, 24.04], [-1.78, 3.63, 23.39], [1.97, 7.59, 22.3], [-1.01, 2.01, 22.04], [-2.07, 4.51, 20.96], [1.02, 10.0, 20.63], [-2.89, 5.85, 30.96], [0.09, 11.5, 30.39], [-4.91, 6.04, 29.84], [-4.05, 8.18, 29.29], [-4.19, 4.59, 28.18], [-3.34, 6.75, 27.58], [-4.49, 9.05, 26.96], [-5.34, 6.89, 26.31], [-2.91, 5.86, 25.29], [0.1, 11.42, 24.61], [-4.91, 5.96, 24.05], [-4.08, 8.14, 23.38], [-4.21, 4.63, 22.21], [-3.37, 6.75, 21.7], [-4.67, 8.96, 20.92], [-5.48, 6.7, 20.65], [-5.21, 10.49, 30.96], [-6.1, 8.41, 30.39], [0.5, 2.95, 29.84], [1.36, 5.09, 29.29], [-6.51, 9.23, 28.18], [-5.66, 11.39, 27.58], [0.93, 5.96, 26.96], [0.07, 3.79, 26.31], [-5.21, 10.52, 25.31], [-6.04, 8.36, 24.68], [0.49, 2.95, 24.09], [1.37, 5.1, 23.38], [-6.42, 9.33, 22.42], [-5.37, 11.52, 21.77], [0.84, 5.86, 21.03], [0.22, 3.55, 20.92], [0.21, 7.4, 30.96], [-0.69, 5.32, 30.39], [-1.82, 7.59, 29.84], [-0.96, 9.73, 29.29], [-1.1, 6.14, 28.18], [-0.24, 8.3, 27.58], [-1.39, 10.6, 26.96], [-2.25, 8.43, 26.31], [0.18, 7.43, 25.32], [-0.65, 5.26, 24.64], [-1.81, 7.56, 24.02], [-0.94, 9.72, 23.34], [-1.11, 6.15, 22.31], [-0.19, 8.27, 21.68], [-1.28, 10.56, 21.01], [-2.27, 8.46, 20.63], [-2.11, 12.04, 30.96], [-3.01, 9.96, 30.39], [-4.14, 12.23, 29.84], [-3.28, 14.37, 29.29], [-3.42, 10.78, 28.18], [-2.56, 12.94, 27.58], [-3.71, 15.24, 26.96], [-4.57, 13.08, 26.31], [-2.13, 12.03, 25.3], [-2.96, 9.84, 24.6], [-4.1, 12.16, 24.05], [-3.29, 14.36, 23.5], [-3.33, 10.59, 22.29], [-2.69, 12.79, 21.91], [-7.49, 7.6, 21.34], [-4.55, 13.39, 20.58]], "largest_force_eV_per_A": 0.031}, "notes_on_the_results": {"warnings": ["ScAs has few states at its Fermi level, which its faces, strain or doping can therefore move, and it's calculated without spin–orbit coupling."]}, "run_times": ["structure search with the learned potential PET-MAD and D3 (140 atoms): 226 s on 16 vCPUs (AMD EPYC).", "r²SCAN+rVV10 relaxation of a slab in our DFT code, 3 runs (60 to 140 atoms): 46 to 308 s each on 16 vCPUs (AMD EPYC).", "r²SCAN+rVV10 single point of a slab in our DFT code (140 atoms): 839 s on 60 vCPUs (Intel Xeon).", "r²SCAN+rVV10 single point of a slab in our DFT code, 2 runs (60 to 80 atoms): 125 to 241 s each on 16 vCPUs (AMD EPYC)."]}